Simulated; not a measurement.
{"formula": "Pd8AuAl2", "space_group": "Immm", "property": "electric field gradients and quadrupole couplings", "method": {"name": "r²SCAN", "program": "our DFT code", "known_error": "These runs use's own PAW data, which differ from the ground state's."}, "notes": ["The gradients are for atoms at rest. Vzz is the tensor's principal value of largest size. A coupling is the size of eQVzz/h, for the isotope's tabulated quadrupole moment Q (Stone, IAEA, INDC(NDS)-0833, 2021). A site's number counts its element's sites in the structure's order.", "Spin–orbit coupling is left out, which can move the gradients at and beside Au. In our tests it moved some heavy elements' by next to nothing, and Bi's in Bi₂Se₃ by over half."], "caution": "Some of these results are doubtful; see the notes after them.", "structure": {"cell": {"a": 4.043, "b": 6.89, "c": 12.027}, "sites": [["Pd", "4g", 0, 0.3065, 0], ["Pd", "4i", 0, 0, 0.1534], ["Pd", "8l", 0, 0.2167, 0.3399], ["Au", "2b", 0, 0.5, 0.5], ["Al", "4j", 0.5, 0, 0.3054]], "relaxed_in": "r²SCAN", "starting_structure": "a calculated one from the Alexandria database"}, "values": {"sites": {"Pd1": {"Vzz_1e21_V_per_m2": -2.39, "asymmetry": 0.49, "isotope": "105Pd", "quadrupole_coupling_size_MHz": 38.2, "highest_NQR_line_MHz": 11.0}, "Pd2": {"Vzz_1e21_V_per_m2": -1.5, "asymmetry": 0.66, "isotope": "105Pd", "quadrupole_coupling_size_MHz": 23.9, "highest_NQR_line_MHz": 6.68}, "Pd3": {"Vzz_1e21_V_per_m2": -3.44, "asymmetry": 0.79, "isotope": "105Pd", "quadrupole_coupling_size_MHz": 54.9, "highest_NQR_line_MHz": 15.0}, "Au": {"Vzz_1e21_V_per_m2": 2.94, "asymmetry": 0.88, "Vzz_axis": "along b", "isotope": "197Au", "quadrupole_coupling_size_MHz": 38.9, "highest_NQR_line_MHz": 21.9}, "Al": {"Vzz_1e21_V_per_m2": -1.21, "asymmetry": 0.34, "isotope": "27Al", "quadrupole_coupling_size_MHz": 4.29, "highest_NQR_line_MHz": 1.26}}}, "ground_state": {"method": "r²SCAN", "program": "our DFT code", "energy_above_hull_meV_per_atom": 31, "magnetic_order": "none"}, "notes_on_the_results": {"notes": ["By Löwdin's projections in our DFT code, Au's d orbitals hold 9.68 electrons, and dxy + dx²−y² − (dxz + dyz)/2 − dz² is +0.02, with z along the axis of Vzz. These counts move charge from anions to cations, so they compare only between sites with like neighbours, and to about 0.03 electron. A positive imbalance makes Vzz more positive, but uneven p orbitals, which aren't counted, often outweigh it.", "The gradient at Pd1, Pd2 and Pd3 is what is left of large parts that cancel. In our repeats of gradients over 0.3 × 10²¹ V/m² that passed our other checks, our DFT code's and VASP's sizes differed by over a quarter at 3 of 36 sites of Pd.", "The gradient at Au is less sure than the known error says. Those of linear gold(I) were 11 to 38% too small, and those of square-planar gold(III) up to 1.9 mm/s off, most of all where the measured one is near zero.", "At Pd1, Pd2, Pd3 and Al, a coarser mesh of k-points may change the gradient by up to a quarter, or by 0.04 × 10²¹ V/m² where it is small.", "Where the asymmetry is near 1, Vzz's sign and axis say little.", "The remaining notes are on the crystal's structure and ground state.", "Another structure of this formula, one from Alexandria in space group C2/m, lies 31 meV per atom below the crystal."]}, "run_times": {"this_property": ["Our DFT code, r²SCAN single point with electric field gradients (11 atoms, 1,152 k-points): 43 s on 4 vCPUs (Intel Xeon).", "Our DFT code, r²SCAN single point with electric field gradients on a coarser k-mesh as a check (11 atoms, 480 k-points): 58 s on 4 vCPUs (Intel Xeon).", "Our DFT code, r²SCAN single point (11 atoms, 480 k-points): 53 s on 4 vCPUs (Intel Xeon).", "Together these used 10 vCPU-minutes."]}}